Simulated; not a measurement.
{"material": "amorphous SiO₂/largely crystalline HfO₂ with an oxide layer of 75% Ge and 25% Ce", "family": "dipole layers between amorphous silica and largely crystalline hafnia", "design": {"dopant": "Ge", "codopant": "Ce", "share": 25}, "added_cations_1e14_per_cm2": {"Ce": 1.81, "Ge": 5.44}, "method": "Learned potentials made this structure. NEP89 quenched the two films, and PET-MAD relaxed them, and then, with every mass set to 25 u, melted the middle of the stack at 5000 K, held it at 3200 K for 4.5 ps, cooled it to 1400 K in 9 ps and then to 100 K, and relaxed it. r²SCAN at 500 eV (PAW, Γ point, dipole correction) then relaxed it for up to 12 steps, towards 0.12 eV/Å. Atoms tagged 0 stayed where the potentials put them, and those tagged 2 moved as one body. The undoped stacks' and crystalline oxides' values were calculated beforehand in the DFT code, with the same PAW files. A threshold shift is the vacuum step of a blank, which is the same stack with a layer of HfO₂, less this stack's.", "check_against_measurements": "This method missed its check: for six elements, differences between mean shifts were 0.32 V off, where 0.25 was allowed and predicting no change gives 0.44. That supports a large change's direction, and not its size. The other quantities are unchecked. No measured shift was compared for Ce. No measured shift was compared for Ge.", "limits": "There is no silicon channel, gate metal or fixed charge, and the layer was put at the interface by hand. The potentials have no explicit long-range electrostatics. PET-MAD's energies favour large dipoles more than r²SCAN's do, so it probably exaggerates differences between layers. The slab's free faces can set its gap. The melt's height is fixed by an assumed volume for each oxide, which the added thickness mostly repeats.", "note": "This is one small glass. Its step scatters from glass to glass by 0.6 to 1.2 V, depending on the layer, so only the mean of many is a prediction. A state's shares are as the DFT code divides it among the atoms, and another division would give other shares.", "zero_of_the_shifts": "The blank only adds HfO₂ to HfO₂, which should shift nothing, yet its vacuum step lies 0.26 ± 0.05 V from that of the stack with no layer, for an unknown cause. So the zero of these shifts is unsure by about that much, and those from the blank were mostly more negative than the measured ones.", "threshold_shift_of_all_cells_V": {"mean": -0.281, "standard_error": 0.07, "cells": 121, "mean_from_the_stack_with_no_layer": -0.006}, "r2SCAN": {"vacuum_step_hafnia_less_silica_eV": -0.389, "slab_gap_eV": 0.627, "highest_filled_state_shares": {"O": 0.93, "Si": 0.01, "Hf": 0.02, "Ge": 0.01, "Ce": 0.03}, "lowest_empty_state_shares": {"O": 0.03, "Si": 0.0, "Hf": 0.0, "Ge": 0.0, "Ce": 0.97}, "threshold_shift_V": -0.877, "largest_force_left_eV_per_angstrom": 0.1, "dopants": {"Ce": {"effective_coordination_number": 3.83, "oxygen_bond_angstrom": 2.153, "share_of_its_oxygens_on_Si": 0.5, "share_of_its_oxygens_on_Hf": 0.5}, "Ge": {"effective_coordination_number": 4.24, "oxygen_bond_angstrom": 1.787, "share_of_its_oxygens_on_Si": 0.46, "share_of_its_oxygens_on_Hf": 0.46}}, "Si_O_Si_bridges": 38, "oxygens_on_one_Si": 20, "O_O_bonds": 0}, "structure_from_the_learned_potentials": {"cell_angstrom": [10.5, 10.5, 29.0], "elements": "O O Si O O O O O O Si Si O Si Si Si O O O Si O O O Si O O O Si Si O O Si O O O Si O Si O O Si O O O O O Si O Si O Si Si O O Si Si Si O O O O O Si O O O O Si Si O O O O Hf O O Hf Hf O O Hf O O O Hf O O O O O O O O O Hf O O O Hf Hf O O Hf O Hf O O Hf O Hf O Hf O O O Hf O Hf Hf O O O O O Hf Hf O Hf Hf Hf Hf O O O O O O Hf O O O O Hf O O Ge O Ge O O O O O O O Ge O Ce O O O Ce O O Ge O Ge O Ge", "tags": "011110111000001011111011111000010110111000100010011000110110111011010101211221211111222112112222112221111222212121111222221121121111112211222222111111111111111111111111", "positions_angstrom": [[4.499, 5.243, 7.94], [2.262, 2.626, 9.222], [2.956, 6.07, 14.208], [7.837, 8.03, 14.87], [1.508, 0.008, 11.46], [5.368, 9.921, 7.769], [3.415, 6.044, 10.214], [8.241, 1.06, 11.099], [1.389, 9.048, 13.831], [0.792, 3.009, 8.59], [7.914, 2.068, 6.316], [8.447, 5.785, 8.449], [2.76, 0.124, 5.575], [0.438, 2.083, 5.805], [7.722, 5.773, 9.926], [2.792, 8.955, 5.162], [2.503, 6.303, 12.661], [6.111, 6.09, 9.807], [10.097, 6.778, 11.524], [9.699, 8.896, 16.27], [9.875, 6.258, 13.034], [0.823, 3.657, 5.42], [3.07, 10.432, 10.91], [6.008, 0.944, 9.79], [3.586, 1.47, 11.085], [4.594, 3.761, 10.041], [3.256, 2.929, 10.439], [3.788, 9.513, 7.963], [1.086, 4.467, 7.871], [6.609, 2.054, 5.31], [2.963, 7.455, 5.993], [3.836, 9.394, 11.875], [4.731, 3.863, 5.685], [6.834, 3.13, 14.774], [4.698, 5.312, 9.525], [4.02, 1.155, 5.157], [2.281, 5.54, 11.264], [2.019, 3.214, 16.492], [0.143, 8.301, 11.56], [8.201, 5.135, 6.992], [9.337, 1.757, 5.562], [6.716, 5.608, 6.423], [6.075, 0.116, 12.382], [8.079, 3.522, 7.02], [2.84, 0.066, 7.194], [6.01, 0.874, 8.185], [7.731, 4.396, 10.767], [5.057, 2.26, 5.843], [9.622, 5.495, 6.222], [6.635, 1.168, 11.276], [7.185, 3.855, 12.237], [3.342, 8.028, 7.47], [1.396, 0.926, 5.115], [5.08, 5.308, 6.41], [4.962, 9.645, 13.008], [7.022, 2.025, 15.954], [7.493, 1.018, 7.506], [9.94, 10.436, 13.019], [9.461, 3.444, 16.39], [1.676, 6.366, 6.01], [0.754, 5.88, 10.794], [8.736, 7.551, 16.126], [10.198, 2.922, 9.746], [4.261, 6.503, 5.612], [3.287, 9.761, 9.483], [8.677, 6.806, 10.746], [0.707, 5.04, 6.359], [0.663, 9.513, 12.451], [0.707, 1.94, 7.387], [3.942, 4.817, 14.258], [5.08, 1.998, 7.456], [6.221, 2.598, 11.885], [9.084, 4.692, 22.346], [5.599, 10.274, 20.245], [4.958, 3.642, 16.317], [3.832, 2.105, 23.451], [7.332, 2.106, 23.453], [5.589, 5.004, 20.188], [5.581, 6.054, 23.826], [9.738, 10.465, 15.046], [2.152, 10.224, 20.162], [2.112, 7.493, 20.013], [5.831, 7.531, 19.552], [9.237, 9.025, 18.595], [0.328, 8.828, 22.07], [9.085, 3.25, 23.875], [3.832, 8.828, 22.067], [3.778, 5.053, 18.318], [0.647, 1.288, 15.263], [3.836, 6.106, 21.868], [7.306, 4.947, 18.248], [0.328, 10.344, 18.272], [7.326, 8.827, 22.068], [9.077, 9.94, 22.353], [7.33, 6.108, 21.868], [9.078, 0.806, 23.826], [3.792, 2.54, 18.265], [0.364, 6.365, 19.745], [5.58, 9.944, 22.356], [7.336, 3.578, 22.06], [2.081, 3.247, 23.869], [0.27, 1.115, 19.797], [2.109, 2.246, 20.054], [5.55, 3.835, 18.319], [9.077, 4.89, 20.184], [0.332, 6.108, 21.866], [5.585, 4.694, 22.344], [5.581, 0.809, 23.832], [0.329, 7.351, 23.456], [9.229, 10.145, 20.301], [3.83, 7.352, 23.456], [5.612, 8.748, 16.323], [9.076, 8.496, 23.88], [8.616, 3.249, 12.792], [9.01, 3.652, 18.358], [2.061, 4.996, 20.252], [7.412, 6.273, 19.743], [0.33, 2.105, 23.45], [2.08, 6.052, 23.822], [3.834, 3.576, 22.058], [2.08, 0.805, 23.823], [0.328, 0.857, 21.867], [8.016, 7.568, 17.588], [5.512, 9.091, 18.256], [7.327, 7.352, 23.457], [0.41, 7.823, 18.281], [2.001, 3.761, 18.616], [2.08, 9.939, 22.351], [2.057, 8.991, 18.497], [3.88, 6.454, 19.714], [9.048, 7.488, 19.966], [0.361, 3.878, 14.171], [3.965, 0.004, 18.168], [5.669, 1.083, 16.05], [3.838, 0.857, 21.869], [2.08, 8.495, 23.879], [3.867, 1.168, 19.819], [3.781, 7.937, 18.252], [7.328, 0.858, 21.87], [0.332, 3.577, 22.056], [5.577, 8.499, 23.885], [2.084, 4.691, 22.344], [9.081, 6.054, 23.824], [5.583, 3.252, 23.871], [6.103, 7.709, 15.029], [0.272, 2.58, 18.466], [5.658, 4.515, 14.794], [5.817, 2.189, 19.683], [0.347, 5.023, 18.269], [6.382, 4.934, 13.109], [8.197, 0.988, 15.467], [7.373, 10.221, 18.491], [2.402, 3.909, 11.454], [7.232, 2.626, 17.449], [2.813, 9.015, 14.909], [3.618, 7.462, 14.786], [3.715, 1.58, 16.282], [9.469, 6.158, 15.771], [5.665, 8.269, 13.425], [3.997, 10.212, 14.257], [9.91, 2.14, 11.712], [6.072, 6.054, 15.578], [8.648, 2.019, 19.667], [7.169, 0.959, 19.864], [2.3, 9.637, 16.401], [0.461, 2.977, 15.72], [1.578, 6.062, 15.07], [0.001, 5.574, 14.501]]}, "structure_after_r2SCAN": {"cell_angstrom": [10.5, 10.5, 29.0], "elements": "O O Si O O O O O O Si Si O Si Si Si O O O Si O O O Si O O O Si Si O O Si O O O Si O Si O O Si O O O O O Si O Si O Si Si O O Si Si Si O O O O O Si O O O O Si Si O O O O Hf O O Hf Hf O O Hf O O O Hf O O O O O O O O O Hf O O O Hf Hf O O Hf O Hf O O Hf O Hf O Hf O O O Hf O Hf Hf O O O O O Hf Hf O Hf Hf Hf Hf O O O O O O Hf O O O O Hf O O Ge O Ge O O O O O O O Ge O Ce O O O Ce O O Ge O Ge O Ge", "tags": "011110111000001011111011111000010110111000100010011000110110111011010101211221211111222112112222112221111222212121111222221121121111112211222222111111111111111111111111", "positions_angstrom": [[4.499, 5.243, 7.94], [2.245, 2.618, 9.26], [3.104, 6.093, 14.241], [8.112, 8.126, 14.885], [1.606, -0.059, 11.454], [5.368, 9.921, 7.769], [3.444, 6.032, 10.221], [8.354, 1.122, 11.09], [1.491, 9.157, 13.919], [0.792, 3.009, 8.59], [7.914, 2.068, 6.316], [8.447, 5.785, 8.449], [2.76, 0.124, 5.575], [0.438, 2.083, 5.805], [7.752, 5.777, 9.935], [2.792, 8.955, 5.162], [2.618, 6.286, 12.694], [6.136, 6.092, 9.808], [10.131, 6.748, 11.61], [9.992, 8.945, 16.324], [9.926, 6.182, 13.103], [0.823, 3.657, 5.42], [3.169, 10.415, 10.932], [6.068, 0.992, 9.786], [3.631, 1.472, 11.092], [4.623, 3.75, 10.032], [3.283, 2.928, 10.444], [3.788, 9.513, 7.963], [1.086, 4.467, 7.871], [6.609, 2.054, 5.31], [2.963, 7.455, 5.993], [3.969, 9.392, 11.882], [4.731, 3.863, 5.685], [7.221, 3.328, 14.817], [4.726, 5.309, 9.526], [4.02, 1.155, 5.157], [2.337, 5.54, 11.306], [2.415, 3.209, 16.504], [0.171, 8.275, 11.702], [8.201, 5.135, 6.992], [9.337, 1.757, 5.562], [6.716, 5.608, 6.423], [6.22, 0.093, 12.322], [8.079, 3.522, 7.02], [2.84, 0.066, 7.194], [6.01, 0.874, 8.185], [7.738, 4.381, 10.734], [5.057, 2.26, 5.843], [9.622, 5.495, 6.222], [6.745, 1.192, 11.259], [7.264, 3.873, 12.232], [3.342, 8.028, 7.47], [1.396, 0.926, 5.115], [5.08, 5.308, 6.41], [5.125, 9.641, 12.994], [7.428, 2.148, 15.922], [7.493, 1.018, 7.506], [10.084, 10.518, 13.036], [9.906, 3.506, 16.428], [1.676, 6.366, 6.01], [0.805, 5.886, 10.863], [8.98, 7.64, 16.168], [10.198, 2.937, 9.742], [4.261, 6.503, 5.612], [3.342, 9.77, 9.49], [8.725, 6.772, 10.793], [0.707, 5.04, 6.359], [0.756, 9.518, 12.497], [0.707, 1.94, 7.387], [4.131, 4.879, 14.342], [5.08, 1.998, 7.456], [6.318, 2.587, 11.943], [9.539, 4.708, 22.386], [6.016, 10.28, 20.273], [5.296, 3.68, 16.334], [4.287, 2.121, 23.492], [7.787, 2.122, 23.494], [6.024, 5.003, 20.22], [6.036, 6.07, 23.867], [10.11, 10.507, 15.085], [2.604, 10.246, 20.18], [2.523, 7.513, 20.046], [6.242, 7.534, 19.619], [9.637, 9.061, 18.64], [0.783, 8.845, 22.11], [9.54, 3.266, 23.916], [4.287, 8.844, 22.107], [4.215, 5.078, 18.357], [1.037, 1.321, 15.205], [4.291, 6.122, 21.908], [7.736, 4.98, 18.284], [0.738, 10.378, 18.302], [7.782, 8.843, 22.109], [9.532, 9.957, 22.394], [7.785, 6.124, 21.908], [9.533, 0.822, 23.866], [4.23, 2.556, 18.295], [0.779, 6.386, 19.783], [6.035, 9.96, 22.396], [7.792, 3.594, 22.1], [2.536, 3.264, 23.91], [0.705, 1.137, 19.836], [2.556, 2.267, 20.077], [5.977, 3.865, 18.368], [9.52, 4.913, 20.213], [0.788, 6.125, 21.907], [6.04, 4.71, 22.385], [6.036, 0.825, 23.873], [0.784, 7.367, 23.496], [9.672, 10.172, 20.334], [4.286, 7.368, 23.496], [5.888, 8.839, 16.319], [9.531, 8.512, 23.921], [8.744, 3.326, 12.737], [9.442, 3.682, 18.4], [2.507, 5.018, 20.283], [7.827, 6.284, 19.803], [0.786, 2.121, 23.49], [2.535, 6.068, 23.863], [4.29, 3.592, 22.098], [2.536, 0.822, 23.863], [0.783, 0.873, 21.907], [8.257, 7.698, 17.629], [5.957, 9.079, 18.292], [7.782, 7.368, 23.498], [0.806, 7.847, 18.315], [2.433, 3.786, 18.656], [2.535, 9.956, 22.391], [2.461, 8.992, 18.54], [4.301, 6.472, 19.764], [9.45, 7.506, 19.976], [0.613, 3.883, 14.156], [4.435, 0.041, 18.156], [6.091, 1.174, 15.893], [4.293, 0.873, 21.909], [2.535, 8.511, 23.919], [4.302, 1.171, 19.853], [4.206, 7.97, 18.315], [7.783, 0.874, 21.91], [0.788, 3.594, 22.096], [6.032, 8.515, 23.925], [2.539, 4.708, 22.385], [9.536, 6.07, 23.865], [6.038, 3.268, 23.911], [6.377, 7.797, 15.037], [0.697, 2.614, 18.522], [5.884, 4.6, 14.831], [6.25, 2.21, 19.719], [0.789, 5.053, 18.304], [6.468, 4.96, 13.087], [8.634, 1.142, 15.435], [7.797, 10.27, 18.533], [2.446, 3.902, 11.478], [7.62, 2.664, 17.451], [3.0, 9.07, 14.92], [3.752, 7.512, 14.752], [4.149, 1.579, 16.341], [9.656, 6.209, 15.845], [5.863, 8.29, 13.432], [4.191, 10.243, 14.244], [10.029, 2.174, 11.73], [6.325, 6.144, 15.572], [9.073, 2.048, 19.694], [7.6, 0.991, 19.91], [2.615, 9.67, 16.452], [0.87, 2.999, 15.709], [1.721, 6.086, 15.098], [0.141, 5.551, 14.568]]}, "run_times": ["melt and quench of 2 cells with the learned potential PET-MAD, 64 runs (168 atoms): 2,099 to 6,248 s each on 4 vCPUs (AMD EPYC, Intel Xeon).", "r²SCAN relaxation, 127 runs (168 atoms): 336 to 10,335 s each on 16 vCPUs (AMD EPYC, Intel Xeon).", "HSE06 single point, 4 runs (168 atoms): 605 to 1,280 s each on 16 vCPUs (AMD EPYC, Intel Xeon)."]}